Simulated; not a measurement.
{"formula": "Cu3ZnFe4O12", "space_group": "Im-3", "property": "magnetic moments under pressure", "method": {"name": "r²SCAN+U (U = 2.5 eV on Fe), from cells of slightly less and more volume with the shape and atoms relaxed, at 0 K", "program": "dft", "known_error": "In our tests of r²SCAN on three strongly magnetic metals, the net moment's fall with pressure was within 12% of the measured one in two of them, but three times too small in YFe₂, and in 29 crystals whose d ln m/d ln V was 1 or more, another meta-GGA found no magnetic order in half, and typically differed by a factor of two in the rest."}, "notes": ["The remaining notes are on the crystal's structure and ground state.", "r²SCAN binds monovalent Cu in oxides too weakly against divalent Cu and the metal, by about 0.1 eV for each Cu atom in our test against measurement. So it makes Cu₂O unstable against CuO and Cu, though the real one is stable.", "r²SCAN+U can choose the wrong magnetic order, or give one to a crystal that really has none."], "caution": "The crystal's structure or ground state is in some doubt; see the notes after the results.", "structure": {"cell": {"a": 7.306}, "sites": [["Cu", "6b", 0, 0.5, 0.5], ["Zn", "2a", 0, 0, 0], ["Fe", "8c", 0.25, 0.25, 0.25], ["O", "24g", 0, 0.1677, 0.3116]], "relaxed_in": "r²SCAN+U (U = 2.5 eV on Fe)", "starting_structure": "a calculated one from the Alexandria database"}, "values": {"log_moment_slope_with_log_volume": 0.2, "hydrostatic_bulk_modulus_GPa": 204}, "ground_state": {"method": "r²SCAN+U", "program": "dft", "energy_above_hull_meV_per_atom": 132, "magnetic_order": "antiferromagnetic"}, "notes_on_the_results": {"notes": ["With 2% less and more volume (steps of 0.02 in ln V), and the shape and atoms relaxed, in the same magnetic order, the pressure changes by +4.26 and −3.89 GPa, which is a bulk modulus of 204 GPa.", "The integral of the spin density's size, which is 0.88 μB per atom, changes by −0.40% when squeezed and by +0.39% when stretched, so d ln m/d ln V is 0.20.", "The remaining notes are on the crystal's structure and ground state.", "In its magnetic order, a distortion strains the crystal by up to 0.8% and shifts atoms by up to 0.01 Å, which is averaged out in the structure that is given.", "The crystal comes out as a metal with its U, which suits insulators: a U favours moments, and an order of charges or orbitals that would open a gap can be missed."]}, "run_times": {"this_property": ["r²SCAN+U relaxation in a fixed cell, 6 runs (20 atoms, 500 k-points, spin-polarised): from 52 s (3 steps) to 2.5 min (2 steps) on 16 vCPUs, summing to 8.7 min."]}}